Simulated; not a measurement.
{"formula": "MgHfIr2", "space_group": "P4/mmm", "property": "Bader charges", "method": {"name": "r²SCAN, with Bader's analysis of the density", "program": "our DFT code", "known_error": "In our tests on over 100 crystals, our DFT code's and VASP's mean charges of an element differed by 0.01 e in the median, and by about 0.3 e at most, in perchlorates, where our DFT code's match a calculation with all the electrons."}, "notes": ["A Bader charge is not an oxidation state: in a salt it's usually smaller, and in an alloy it also counts how the atoms share the space.", "Our own script averages the atoms' charges, and gives any maximum of the density on a bond between two like atoms of a non-metal or metalloid to those atoms.", "Electrons between the atoms, as in an electride, count as an atom's unless the density has a maximum there.", "The values leave out spin–orbit coupling."], "structure": {"cell": {"a": 3.219, "c": 6.212}, "sites": [["Mg", "1a", 0, 0, 0], ["Hf", "1b", 0, 0, 0.5], ["Ir", "2h", 0.5, 0.5, 0.2491]], "relaxed_in": "r²SCAN", "starting_structure": "a calculated one from the Open Quantum Materials Database"}, "values": {"mean_charges_e": {"Mg": 1.62, "Hf": 1.83, "Ir": -1.72}, "mean_basin_volumes_Å3": {"Mg": 5.0, "Hf": 11.6, "Ir": 23.9}}, "ground_state": {"method": "r²SCAN", "program": "our DFT code", "energy_above_hull_meV_per_atom": 35, "magnetic_order": "none"}, "notes_on_the_results": {"notes": ["The remaining notes are on the crystal's structure and ground state.", "The crystal lies 35 meV per atom above another structure of this formula, one from the Materials Project in space group Fm-3m."]}, "run_times": {"this_property": ["Our DFT code, r²SCAN single point with Bader charges (4 atoms, 3,150 k-points): 18 s on 4 vCPUs (AMD EPYC)."]}}